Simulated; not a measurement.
{"series": "recombinative desorption, as the crystal changes (reaction: Cl* + H* → HCl(g); face: (110); cover of the other sites: none; site: two bonded surface atoms)", "what_changes": "the crystal", "about": "These values are gathered from the members' own records, and the series may have further members that aren't given here. A pair of members is compared in the methods that have both. The methods disagree on it if two put it in opposite orders, each by more than any stated margin, and it's otherwise too close to tell if one is within that margin. Signs are counted likewise. A percentage is null where the mean size is within the margin. Agreement between methods doesn't show that they're right.", "quantities": [{"quantity": "the barrier from the lowest earlier minimum on the surface to the saddle, in eV", "methods_and_checks": ["Plane-wave PAW DFT on slabs in the DFT code, with no zero-point terms. A learned potential proposed the structures, r²SCAN+rVV10 converged them, and any other method is a single point on those. This sort of step missed our check against measurements. Against 6 measured barriers to the desorption of H₂ from Si, Ge and diamond, and of HCl and HBr from Ge, with zero-point terms added and the lowest of our mechanisms for each, r²SCAN+rVV10 was off by 0.33 eV on average (15% of their mean size), and too high in 4. On the same structures the error was 0.34 eV (15%) in HSE06-D3(BJ), 0.43 eV (19%) in rev-vdW-DF2, 0.49 eV (21%) in RPBE. Of 8 differences over 0.3 eV between those cases, r²SCAN+rVV10 had the right sign in 8, and was off by 0.63 eV (39%) on average. Most of the references rest on desorption peaks with an assumed prefactor, and are uncertain by about 15%. The largest misses, on diamond, are each for one mechanism. RPBE has no dispersion term, so can put a state that dispersion binds, as it does a large adsorbed molecule, far too high. The methods' agreement is therefore also counted without it."], "members": [{"member": "AlSb, at two bonded surface atoms (Al–Cl and Sb–H)", "r²SCAN+rVV10": 1.45, "HSE06-D3(BJ)": 1.52, "rev-vdW-DF2": 1.34, "RPBE": 1.33, "ωB97M-V": 1.74}, {"member": "GaAs, at two bonded surface atoms (Ga–Cl and As–H)", "r²SCAN+rVV10": 1.36, "HSE06-D3(BJ)": 1.42, "rev-vdW-DF2": 1.27, "RPBE": 1.27, "ωB97M-V": 1.63}, {"member": "GaSb, at two bonded surface atoms (Ga–Cl and Sb–H)", "r²SCAN+rVV10": 1.28, "HSE06-D3(BJ)": 1.37, "rev-vdW-DF2": 1.12, "RPBE": 1.12, "ωB97M-V": 1.6}, {"member": "InAs, at two bonded surface atoms (In–Cl and As–H)", "r²SCAN+rVV10": 1.21, "HSE06-D3(BJ)": 1.29, "rev-vdW-DF2": 1.15, "RPBE": 1.14, "ωB97M-V": 1.52}, {"member": "InP, at two bonded surface atoms (In–Cl and P–H)", "r²SCAN+rVV10": 1.35, "HSE06-D3(BJ)": 1.42, "rev-vdW-DF2": 1.28, "RPBE": 1.25, "ωB97M-V": 1.65}, {"member": "InSb, at two bonded surface atoms (In–Cl and Sb–H)", "r²SCAN+rVV10": 1.11, "HSE06-D3(BJ)": 1.22, "rev-vdW-DF2": 0.98, "RPBE": 0.98, "ωB97M-V": 1.47}], "agreement": {"margin": 0.03, "all methods but RPBE": {"on_each_member's_sign": {"agree": 6, "disagree": 0}, "on_each_pair's_order": {"agree": 12, "disagree": 0, "too_close_to_tell": 3}}, "all methods": {"on_each_member's_sign": {"agree": 6, "disagree": 0}, "on_each_pair's_order": {"agree": 12, "disagree": 0, "too_close_to_tell": 3}}, "HSE06-D3(BJ) against r²SCAN+rVV10": {"on_each_member's_sign": {"agree": 6, "disagree": 0}, "on_each_pair's_order": {"agree": 14, "disagree": 0, "too_close_to_tell": 1}, "mean_difference": 0.08, "mean_absolute_difference_as_percent_of_the_mean_size": 6.2, "mean_absolute_difference_in_changes_between_members_as_percent_of_their_mean_size": 14.4}, "rev-vdW-DF2 against r²SCAN+rVV10": {"on_each_member's_sign": {"agree": 6, "disagree": 0}, "on_each_pair's_order": {"agree": 13, "disagree": 0, "too_close_to_tell": 2}, "mean_difference": -0.103, "mean_absolute_difference_as_percent_of_the_mean_size": 8.0, "mean_absolute_difference_in_changes_between_members_as_percent_of_their_mean_size": 31.5}, "ωB97M-V against r²SCAN+rVV10": {"on_each_member's_sign": {"agree": 6, "disagree": 0}, "on_each_pair's_order": {"agree": 13, "disagree": 0, "too_close_to_tell": 2}, "mean_difference": 0.308, "mean_absolute_difference_as_percent_of_the_mean_size": 23.8, "mean_absolute_difference_in_changes_between_members_as_percent_of_their_mean_size": 24.8}, "RPBE against r²SCAN+rVV10": {"on_each_member's_sign": {"agree": 6, "disagree": 0}, "on_each_pair's_order": {"agree": 13, "disagree": 0, "too_close_to_tell": 2}, "mean_difference": -0.112, "mean_absolute_difference_as_percent_of_the_mean_size": 8.6, "mean_absolute_difference_in_changes_between_members_as_percent_of_their_mean_size": 26.6}}}, {"quantity": "the largest rise on the whole way from the reactants to the products, any desorption included, in eV", "methods_and_checks": ["Plane-wave PAW DFT on slabs in the DFT code, with no zero-point terms. A learned potential proposed the structures, r²SCAN+rVV10 converged them, and any other method is a single point on those. This sort of step missed our check against measurements. Against 6 measured barriers to the desorption of H₂ from Si, Ge and diamond, and of HCl and HBr from Ge, with zero-point terms added and the lowest of our mechanisms for each, r²SCAN+rVV10 was off by 0.33 eV on average (15% of their mean size), and too high in 4. On the same structures the error was 0.34 eV (15%) in HSE06-D3(BJ), 0.43 eV (19%) in rev-vdW-DF2, 0.49 eV (21%) in RPBE. Of 8 differences over 0.3 eV between those cases, r²SCAN+rVV10 had the right sign in 8, and was off by 0.63 eV (39%) on average. Most of the references rest on desorption peaks with an assumed prefactor, and are uncertain by about 15%. The largest misses, on diamond, are each for one mechanism. RPBE has no dispersion term, so can put a state that dispersion binds, as it does a large adsorbed molecule, far too high. The methods' agreement is therefore also counted without it."], "members": [{"member": "AlSb, at two bonded surface atoms (Al–Cl and Sb–H)", "r²SCAN+rVV10": 1.67, "HSE06-D3(BJ)": 1.71, "rev-vdW-DF2": 1.51, "RPBE": 1.33, "ωB97M-V": 1.74}, {"member": "GaAs, at two bonded surface atoms (Ga–Cl and As–H)", "r²SCAN+rVV10": 1.36, "HSE06-D3(BJ)": 1.42, "rev-vdW-DF2": 1.27, "RPBE": 1.27, "ωB97M-V": 1.63}, {"member": "GaSb, at two bonded surface atoms (Ga–Cl and Sb–H)", "r²SCAN+rVV10": 1.28, "HSE06-D3(BJ)": 1.37, "rev-vdW-DF2": 1.12, "RPBE": 1.12, "ωB97M-V": 1.6}, {"member": "InAs, at two bonded surface atoms (In–Cl and As–H)", "r²SCAN+rVV10": 1.21, "HSE06-D3(BJ)": 1.29, "rev-vdW-DF2": 1.15, "RPBE": 1.14, "ωB97M-V": 1.52}, {"member": "InP, at two bonded surface atoms (In–Cl and P–H)", "r²SCAN+rVV10": 1.53, "HSE06-D3(BJ)": 1.56, "rev-vdW-DF2": 1.36, "RPBE": 1.25, "ωB97M-V": 1.65}, {"member": "InSb, at two bonded surface atoms (In–Cl and Sb–H)", "r²SCAN+rVV10": 1.11, "HSE06-D3(BJ)": 1.22, "rev-vdW-DF2": 0.98, "RPBE": 0.98, "ωB97M-V": 1.47}], "agreement": {"margin": 0.03, "all methods but RPBE": {"on_each_member's_sign": {"agree": 6, "disagree": 0}, "on_each_pair's_order": {"agree": 12, "disagree": 0, "too_close_to_tell": 3}}, "all methods": {"on_each_member's_sign": {"agree": 6, "disagree": 0}, "on_each_pair's_order": {"agree": 12, "disagree": 0, "too_close_to_tell": 3}}, "HSE06-D3(BJ) against r²SCAN+rVV10": {"on_each_member's_sign": {"agree": 6, "disagree": 0}, "on_each_pair's_order": {"agree": 15, "disagree": 0}, "mean_difference": 0.0683, "mean_absolute_difference_as_percent_of_the_mean_size": 5.0, "mean_absolute_difference_in_changes_between_members_as_percent_of_their_mean_size": 14.8}, "rev-vdW-DF2 against r²SCAN+rVV10": {"on_each_member's_sign": {"agree": 6, "disagree": 0}, "on_each_pair's_order": {"agree": 14, "disagree": 0, "too_close_to_tell": 1}, "mean_difference": -0.128, "mean_absolute_difference_as_percent_of_the_mean_size": 9.4, "mean_absolute_difference_in_changes_between_members_as_percent_of_their_mean_size": 20.6}, "ωB97M-V against r²SCAN+rVV10": {"on_each_member's_sign": {"agree": 6, "disagree": 0}, "on_each_pair's_order": {"agree": 13, "disagree": 0, "too_close_to_tell": 2}, "mean_difference": 0.242, "mean_absolute_difference_as_percent_of_the_mean_size": 17.8, "mean_absolute_difference_in_changes_between_members_as_percent_of_their_mean_size": 54.4}, "RPBE against r²SCAN+rVV10": {"on_each_member's_sign": {"agree": 6, "disagree": 0}, "on_each_pair's_order": {"agree": 13, "disagree": 0, "too_close_to_tell": 2}, "mean_difference": -0.178, "mean_absolute_difference_as_percent_of_the_mean_size": 13.1, "mean_absolute_difference_in_changes_between_members_as_percent_of_their_mean_size": 50.8}}}, {"quantity": "the reaction energy, in eV", "methods_and_checks": ["Plane-wave PAW DFT on slabs in the DFT code, with no zero-point terms. A learned potential proposed the structures, r²SCAN+rVV10 converged them, and any other method is a single point on those. This sort of step missed our check against measurements. Against 6 measured barriers to the desorption of H₂ from Si, Ge and diamond, and of HCl and HBr from Ge, with zero-point terms added and the lowest of our mechanisms for each, r²SCAN+rVV10 was off by 0.33 eV on average (15% of their mean size), and too high in 4. On the same structures the error was 0.34 eV (15%) in HSE06-D3(BJ), 0.43 eV (19%) in rev-vdW-DF2, 0.49 eV (21%) in RPBE. Of 8 differences over 0.3 eV between those cases, r²SCAN+rVV10 had the right sign in 8, and was off by 0.63 eV (39%) on average. Most of the references rest on desorption peaks with an assumed prefactor, and are uncertain by about 15%. The largest misses, on diamond, are each for one mechanism. RPBE has no dispersion term, so can put a state that dispersion binds, as it does a large adsorbed molecule, far too high. The methods' agreement is therefore also counted without it."], "members": [{"member": "AlSb, at two bonded surface atoms (Al–Cl and Sb–H)", "r²SCAN+rVV10": 1.67, "HSE06-D3(BJ)": 1.71, "rev-vdW-DF2": 1.51, "RPBE": 1.14, "ωB97M-V": 1.72}, {"member": "GaAs, at two bonded surface atoms (Ga–Cl and As–H)", "r²SCAN+rVV10": 1.31, "HSE06-D3(BJ)": 1.35, "rev-vdW-DF2": 1.12, "RPBE": 0.72, "ωB97M-V": 1.32}, {"member": "GaSb, at two bonded surface atoms (Ga–Cl and Sb–H)", "r²SCAN+rVV10": 1.14, "HSE06-D3(BJ)": 1.19, "rev-vdW-DF2": 0.96, "RPBE": 0.59, "ωB97M-V": 1.18}, {"member": "InAs, at two bonded surface atoms (In–Cl and As–H)", "r²SCAN+rVV10": 1.22, "HSE06-D3(BJ)": 1.25, "rev-vdW-DF2": 1.03, "RPBE": 0.68, "ωB97M-V": 1.26}, {"member": "InP, at two bonded surface atoms (In–Cl and P–H)", "r²SCAN+rVV10": 1.53, "HSE06-D3(BJ)": 1.56, "rev-vdW-DF2": 1.36, "RPBE": 0.99, "ωB97M-V": 1.56}, {"member": "InSb, at two bonded surface atoms (In–Cl and Sb–H)", "r²SCAN+rVV10": 0.99, "HSE06-D3(BJ)": 1.03, "rev-vdW-DF2": 0.84, "RPBE": 0.51, "ωB97M-V": 1.05}], "agreement": {"margin": 0.03, "all methods but RPBE": {"on_each_member's_sign": {"agree": 6, "disagree": 0}, "on_each_pair's_order": {"agree": 15, "disagree": 0}}, "all methods": {"on_each_member's_sign": {"agree": 6, "disagree": 0}, "on_each_pair's_order": {"agree": 15, "disagree": 0}}, "HSE06-D3(BJ) against r²SCAN+rVV10": {"on_each_member's_sign": {"agree": 6, "disagree": 0}, "on_each_pair's_order": {"agree": 15, "disagree": 0}, "mean_difference": 0.0383, "mean_absolute_difference_as_percent_of_the_mean_size": 2.9, "mean_absolute_difference_in_changes_between_members_as_percent_of_their_mean_size": 2.8}, "rev-vdW-DF2 against r²SCAN+rVV10": {"on_each_member's_sign": {"agree": 6, "disagree": 0}, "on_each_pair's_order": {"agree": 15, "disagree": 0}, "mean_difference": -0.173, "mean_absolute_difference_as_percent_of_the_mean_size": 13.2, "mean_absolute_difference_in_changes_between_members_as_percent_of_their_mean_size": 6.4}, "ωB97M-V against r²SCAN+rVV10": {"on_each_member's_sign": {"agree": 6, "disagree": 0}, "on_each_pair's_order": {"agree": 15, "disagree": 0}, "mean_difference": 0.0383, "mean_absolute_difference_as_percent_of_the_mean_size": 2.9, "mean_absolute_difference_in_changes_between_members_as_percent_of_their_mean_size": 6.7}, "RPBE against r²SCAN+rVV10": {"on_each_member's_sign": {"agree": 6, "disagree": 0}, "on_each_pair's_order": {"agree": 15, "disagree": 0}, "mean_difference": -0.538, "mean_absolute_difference_as_percent_of_the_mean_size": 41.1, "mean_absolute_difference_in_changes_between_members_as_percent_of_their_mean_size": 13.1}}}]}